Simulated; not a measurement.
{"formula": "Ca4Pd2PtAg", "space_group": "R-3m", "property": "electric field gradients and quadrupole couplings", "method": {"name": "r²SCAN", "program": "our DFT code", "known_error": "These runs use's own PAW data, which differ from the ground state's."}, "notes": ["The gradients are for atoms at rest. Vzz is the tensor's principal value of largest size. A coupling is the size of eQVzz/h, for the isotope's tabulated quadrupole moment Q (Stone, IAEA, INDC(NDS)-0833, 2021). A site's number counts its element's sites in the structure's order.", "Spin–orbit coupling is left out, which can move the gradients at and beside Pt. In our tests it moved some heavy elements' by next to nothing, and Bi's in Bi₂Se₃ by over half.", "We haven't compared a gradient at Pt with measurement, so the known error doesn't cover it."], "caution": "Some of these results are doubtful; see the notes after them.", "values": {"sites": {"Ca1": {"Vzz_1e21_V_per_m2": -0.67, "asymmetry": 0.0, "isotope": "43Ca", "quadrupole_coupling_size_MHz": 0.665, "highest_NQR_line_MHz": 0.143}, "Ca2": {"Vzz_1e21_V_per_m2": 0.65, "asymmetry": 0.0, "isotope": "43Ca", "quadrupole_coupling_size_MHz": 0.638, "highest_NQR_line_MHz": 0.137}, "Pd": {"Vzz_1e21_V_per_m2": -0.29, "asymmetry": 0.0, "isotope": "105Pd", "quadrupole_coupling_size_MHz": 4.65, "highest_NQR_line_MHz": 1.39}, "Pt": {"Vzz_1e21_V_per_m2": 1.46, "asymmetry": 0.0, "Vzz_axis": "along c (towards a neighbouring Ca)"}, "Ag": {"Vzz_1e21_V_per_m2": -0.05, "asymmetry": 0.0}}}, "structure": {"cell": {"a": 5.001, "c": 24.52}, "sites": [["Ca", "6c", 0, 0, 0.1206], ["Ca", "6c", 0, 0, 0.3707], ["Pd", "6c", 0, 0, 0.2464], ["Pt", "3a", 0, 0, 0], ["Ag", "3b", 0, 0, 0.5]], "relaxed_in": "r²SCAN", "starting_structure": "a calculated one from the Alexandria database"}, "ground_state": {"method": "r²SCAN", "program": "our DFT code", "energy_above_hull_meV_per_atom": 30, "magnetic_order": "none"}, "notes_on_the_results": {"notes": ["By Löwdin's projections in our DFT code, Pt's d orbitals hold 9.23 electrons, and dxy + dx²−y² − (dxz + dyz)/2 − dz² is +0.01, with z along the axis of Vzz. These counts move charge from anions to cations, so they compare only between sites with like neighbours, and to about 0.03 electron. A positive imbalance makes Vzz more positive, but uneven p orbitals, which aren't counted, often outweigh it.", "The gradient at Pd and Pt is what is left of large parts that cancel. In our repeats of gradients over 0.3 × 10²¹ V/m² that passed our other checks, our DFT code's and VASP's sizes differed by over a quarter at 3 of 36 sites of Pd.", "At Ca1, Ca2, Pd and Ag, a coarser mesh of k-points may change the gradient by up to a quarter, or by 0.04 × 10²¹ V/m² where it is small."]}, "run_times": {"this_property": ["Our DFT code, r²SCAN single point with electric field gradients (8 atoms, 2,048 k-points): 97 s on 4 vCPUs (Intel Xeon).", "Our DFT code, r²SCAN single point with electric field gradients on a coarser k-mesh as a check (8 atoms, 1,323 k-points): 90 s on 4 vCPUs (Intel Xeon).", "Our DFT code, r²SCAN single point (8 atoms, 500 k-points): 21 s on 4 vCPUs (AMD EPYC).", "Together these used 14 vCPU-minutes."]}}